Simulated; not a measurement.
{"formula": "SrLaNi4Si2", "space_group": "P-6m2", "property": "orbital make-up of the electronic states", "method": {"name": "r²SCAN, with Löwdin's projections of the states", "program": "our DFT code", "known_error": "In our tests on 61 crystals, our DFT code and VASP agreed within 0.05 eV on a centre and 1 point on a share nine times in ten, but another choice of orbitals often changes a share by 10 to 60% of itself, and typically moves a centre by 0.1 eV, or by 0.3 for an early metal's d and 0.7 for a metal's p."}, "notes": ["Our DFT code projects the states on free atoms' orbitals, made orthogonal by Löwdin's method, and our own script averages over energy, so counts and shares are approximate.", "A shell's centre is the mean energy of the middle 80% of its filled states, over all its element's atoms, and its marks are the means around their 10% and 90% points. Its count includes its share of the bonds, so a formally empty shell has one too.", "Energies are from the Fermi level, and states are counted down to −12 eV, or −17 for La 5d and Si 3p. A shell may have gaps between its marks, so its centre is a mean and needn't be a level. Weight in a distant band can pull a mark far out, and the centre too.", "Densities of states are of both spins, and are converged to about 5%, except beside narrow peaks and in dips. Those at the Fermi level are averaged over about 0.1 eV, so beside a steep edge they take in its tail.", "The rest of the states lies in shells that aren't named, such as most elements' outer s, or in no orbital, as between the atoms. Most metals' empty p shells aren't projected on, so their neighbours' counts and shares take in part of that weight.", "The empty d shell of Sr is projected on for the shares, and not for the counts.", "The d shells of Sr and La are wide enough to take in part of the neighbours' states, so their weight in the filled states and at the Fermi level can be too high.", "The f shell of La is empty in the free atom, so its count is mixed in from other states, and its weight in the filled states and at the Fermi level depends much on the projection."], "values": {"filled_shells": {"La 5d": {"electrons_per_atom": 2.1, "centre_eV": -2.5, "lower_mark_eV": -6.8, "upper_mark_eV": -0.3}, "La 4f": {"electrons_per_atom": 0.2, "centre_eV": -1.83, "lower_mark_eV": -4.3, "upper_mark_eV": -0.3}, "Ni 3d": {"electrons_per_atom": 8.9, "centre_eV": -2.04, "lower_mark_eV": -3.7, "upper_mark_eV": -0.9}, "Si 3p": {"electrons_per_atom": 3.3, "centre_eV": -3.46, "lower_mark_eV": -5.5, "upper_mark_eV": -0.7}}, "states_at_the_fermi_level_per_eV_per_atom": 0.59, "mean_states_per_eV_per_atom_in_ranges_from_the_fermi_level": {"−1.5 to 0 eV": 1.25, "−0.3 to 0 eV": 0.69, "0 to 0.3 eV": 0.54, "0 to 1.5 eV": 0.59}, "shares_at_the_fermi_level_percent": {"Ni 3d": 44, "Si 3p": 17, "La 5d": 16, "Sr 4d": 8, "La 4f": 1, "the rest": 14}, "states_at_the_fermi_level_per_eV_per_atom_of_its_element": {"Sr 4d": 0.37, "La 5d": 0.75, "La 4f": 0.064, "Ni 3d": 0.52, "Si 3p": 0.39}}, "structure": {"cell": {"a": 4.013, "c": 10.254}, "sites": [["Sr", "1a", 0, 0, 0], ["La", "1d", "1/3", "2/3", 0.5], ["Ni", "2g", 0, 0, 0.2947], ["Ni", "2h", "1/3", "2/3", 0.2191], ["Si", "2i", "2/3", "1/3", 0.2549]], "relaxed_in": "r²SCAN", "starting_structure": "a calculated one from the Open Quantum Materials Database"}, "ground_state": {"method": "r²SCAN", "program": "our DFT code", "energy_above_hull_meV_per_atom": 15, "magnetic_order": "none"}, "notes_on_the_results": {"notes": ["Within 1.5 eV of the Fermi level the density of states, per eV and atom and averaged over about 0.1 eV, is highest (3.25) at −1.20 eV. It stays above half of that from −1.53 to −1.02 eV, which reaches beyond those 1.5 eV. Within 1.5 eV of the Fermi level it is lowest (0.48) at +1.45 eV."]}, "run_times": {"this_property": ["Our DFT code, r²SCAN single point with density of states, 2 runs (8 atoms, 400 k-points, 2,527-point k-mesh for the density of states): 69 to 83 s each on 4 vCPUs (AMD EPYC).", "Of these, the runs added for the analysis of the shells (methods run: r²SCAN) used 5.5 vCPU-minutes.", "Of these, the runs added for the analysis of the Fermi level (methods run: r²SCAN) used 4.6 vCPU-minutes.", "A calculation may also rest on runs that weren't added for it."]}}